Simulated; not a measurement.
{"formula": "Cd2Sn2SbP3", "space_group": "C2", "property": "point defect", "of": {"defect": "C on Sb's site"}, "method": {"name": "r²SCAN+rVV10 supercell at one k-point, searched from several starting structures in PBEsol, corrected for its size, and set against HSE06's band edges", "program": "VASP 6.6.1, with our DFT code for the band edges and the permittivity, and pydefect 0.10.1 for the correction", "known_error": "Twenty-four acceptors' levels were 0.26 eV from measured ones on average, and mostly too deep; formation energies were 0.5 eV off for Schottky and Frenkel pairs, nearly all in halides, and a like calculation of neutral oxygen vacancies was 0.8 eV off."}, "notes": ["Only the nearest neighbours are listed, so longer bonds may be left out."], "caution": "Some of these results are doubtful; see the notes after them.", "values": {"host_band_gap_eV": 0.8, "stable_charges": [0, -1], "transition_levels": [{"charges": "0/-1", "above_valence_band_eV": 0.03, "below_conduction_band_eV": 0.78, "kind": "shallow acceptor"}], "formation_energy_with_fermi_level_at_valence_band_top_eV": {"0": 3.2, "-1": 3.22}, "formation_energy_with_fermi_level_in_mid_gap_eV": 2.82, "growth_for_these_energies": {"favours_the_defect": "most", "chemical_potentials_from_elements_at_0_K_eV": {"C": 0.0, "Sb": -0.05}, "in_equilibrium_with": ["the phases into which the crystal would decompose, in its place", "elemental C", "elemental Sn", "solid CdSnSb₂ from the Materials Project", "solid CdSb from the Materials Project"]}}, "structure": {"cell": {"a": 13.273, "b": 6.029, "c": 6.097, "beta": 116.65}, "sites": [["Cd", "4c", 0.1358, 0, 0.8632], ["Sn", "4c", 0.1286, 0.5332, 0.3909], ["Sb", "2a", 0, 0.2603, 0], ["P", "2b", 0, 0.7672, 0.5], ["P", "4c", 0.2505, 0.2739, 0.7393]], "relaxed_in": "r²SCAN+rVV10", "starting_structure": "a calculated one from the Open Quantum Materials Database"}, "ground_state": {"method": "r²SCAN+rVV10", "program": "our DFT code", "energy_above_hull_meV_per_atom": 25, "magnetic_order": "none"}, "notes_on_the_results": {"notes": ["Charges from +1 to −1 were calculated, in a supercell of 48 atoms whose images lie 11.3 Å apart. There, at one mean-value k-point, away from Γ, VASP relaxed ten defect structures with PBEsol, and then, with r²SCAN+rVV10, the best at each charge that the defect held. A relaxation stops, often at its first step in the second functional, once it is predicted to gain under 4 meV more in the first or 8 meV in the second, and that gain is counted. One that runs out of steps may have up to 50 meV left. The size correction (after Kumagai and Oba) uses a static permittivity of 13.3 to 14.7 by axis, from our DFT code's perturbation theory with r²SCAN. That functional gives this crystal a direct gap of only 0.48 eV, so the permittivity is a rough one, from a coarse k-mesh that avoids the points of high symmetry.", "Aligned by the mean electrostatic potential, HSE06's valence-band top lies 0.21 eV below r²SCAN+rVV10's, and its conduction-band bottom 0.14 eV above r²SCAN+rVV10's, whose gap is 0.46 eV with the supercell's settings. These values leave out spin–orbit coupling, which narrows the ground state's gap by 0.05 eV. Unless it is said below, a deep level stays put while those edges move, so its depth changes by that edge's shift.", "The level (0/−1) is shallow: no deeper state of its hole was found by a search that began in PBEsol, and a hydrogen-like model with a calculated band mass of 0.38 free-electron masses binds it by roughly 0.026 eV.", "At a charge of −1, it has 2 Sn at 2.18 Å and 2 Cd at 2.29 Å, where Sb had 2 Sn at 2.77 Å and 2 Cd at 2.78 Å.", "These energies put the crystal 25 meV per atom above its competing phases of other formulas, which is within the functional's error, so it is taken as level with them, which narrows the chemical potentials' range or fixes them.", "These numbers aren't settled, and are only for information. With the Fermi level at the valence-band top, the formation energy came out at 4.67 eV at a charge of +1.", "The remaining notes are on the crystal's structure and ground state.", "In r²SCAN+rVV10, a gap as narrow as this crystal's is often half the real one, or less."]}, "run_times": {"this_property": ["Our DFT code, r²SCAN single point, 2 runs (8 atoms): 21 s (50 k-points) and 29 s (200 k-points) on 4 vCPUs.", "Our DFT code, r²SCAN single point with band energies, 2 runs (8 atoms, 120 k-points): 11 s (bands at 5 k-points) and 71 s (bands at 180 k-points) on 4 vCPUs.", "Our DFT code, HSE06 single point with band energies (8 atoms, 75 k-points, bands at 1 k-point): 83 s on 16 vCPUs (AMD EPYC).", "Our DFT code, r²SCAN single point with band energies (8 atoms, 5×5×5 k-mesh, bands at 4 k-points): 10 s on 4 vCPUs (AMD EPYC 9R45).", "Our DFT code, r²SCAN DFPT permittivity and Born charges with their ground state (8 atoms, 48 k-points): 8.2 min on 4 vCPUs (Intel Xeon Platinum 8488C).", "Our DFT code, r²SCAN DFPT Γ-point phonons with their ground state (8 atoms, 48 k-points): 40 min on 4 vCPUs (Intel Xeon 6975P-C).", "pydefect, finite-size charge corrections, 9 runs: 2 s each on 4 vCPUs (AMD EPYC), summing to 18 s.", "Its runs, timed or not, include those on the perfect crystal, and any on an element, but not those behind its hull of competing phases."]}}